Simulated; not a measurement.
{"formula": "TiMnCoGe", "space_group": "F-43m", "property": "phonon spectrum", "method": {"name": "harmonic phonons by finite displacements in r²SCAN", "program": "The DFT code for the forces and phonopy 4.13 for the interpolation, with our own scripts for the force constants and sums", "known_error": "In our tests of r²SCAN on insulators without moments, the highest optical frequency at Γ, without any longitudinal shift, was typically 1.3% from the measured one (91 crystals) and the entropy at 298 K 1.2% (62), with nine in ten within about 6 and 4%, but one soft polar mode was 30% too low."}, "notes": ["The force constants are from frozen waves at 6 distinct wavevectors, on a superlattice that is at least 11 Å across.", "The LO–TO splitting is from Born charges and ε∞ found by perturbation theory with r²SCAN.", "The optical frequencies at Γ are without the shift of the longitudinal modes.", "The sums over the modes are given whether or not the crystal survives to each temperature, and leave out anharmonicity and thermal expansion.", "An instability between the calculated wavevectors could be missed, as could a weak one to a uniform strain.", "The Debye temperature is that of a Debye spectrum with the same mean frequency, and can lie far from the usual one, which rests on the sound waves.", "The dispersion's lines are in the reciprocal axes of the conventional cell, and run from Γ up to the wave that doubles the primitive cell. A point with * is interpolated, which is least sure for the lowest branches, and can make a real mode imaginary. At ζ = 0 the longitudinal modes have their shift for that direction.", "The remaining notes are on the crystal's structure and ground state.", "r²SCAN puts the magnetic metals Cr, Fe and Co too low in energy beside many of their compounds, so one that has been made can seem unstable, most of all where that element is among its competing phases.", "In an intermetallic compound, boride, carbide or silicide of a transition metal, the gap in r²SCAN can be too wide as well as too narrow."], "values": {"has_imaginary_modes": false, "highest_frequency_cm-1": 379, "optical_frequencies_at_gamma_cm-1": [238, 238, 238, 276, 276, 276, 298, 298, 298], "highest_longitudinal_frequency_at_gamma_cm-1": 371, "frequencies_at_zone_boundary_cm-1": {"L": [170, 170, 185, 185, 221, 241, 271, 271, 293, 293, 304, 310], "X": [178, 178, 181, 209, 209, 225, 225, 232, 302, 313, 313, 352]}, "dispersion_cm-1": {"(ζ, 0, 0)": {"ζ = 0": [0, 0, 0, 238, 238, 246, 276, 276, 287, 298, 298, 371], "ζ = 1/4*": [59, 59, 98, 231, 231, 239, 275, 275, 283, 298, 298, 375], "ζ = 1/2": [114, 114, 178, 215, 215, 225, 266, 266, 271, 303, 303, 379], "ζ = 3/4*": [160, 160, 190, 201, 201, 236, 246, 246, 275, 310, 310, 368], "ζ = 1": [178, 178, 181, 209, 209, 225, 225, 232, 302, 313, 313, 352]}, "(ζ, ζ, 0)": {"ζ = 0": [0, 0, 0, 238, 238, 246, 276, 276, 287, 298, 298, 371], "ζ = 1/4*": [77, 82, 136, 225, 230, 236, 273, 273, 289, 296, 299, 366], "ζ = 1/2": [140, 149, 189, 224, 226, 235, 253, 265, 282, 298, 307, 335], "ζ = 3/4*": [175, 179, 182, 216, 219, 228, 229, 247, 304, 308, 309, 334], "ζ = 1": [178, 178, 181, 209, 209, 225, 225, 232, 302, 313, 313, 352]}, "(ζ, ζ, ζ)": {"ζ = 0": [0, 0, 0, 238, 238, 246, 276, 276, 287, 298, 298, 371], "ζ = 1/8*": [50, 50, 86, 236, 236, 238, 276, 276, 289, 297, 297, 369], "ζ = 1/4*": [96, 96, 161, 227, 227, 230, 274, 274, 287, 296, 296, 358], "ζ = 3/8*": [138, 138, 206, 208, 208, 241, 272, 272, 283, 294, 294, 337], "ζ = 1/2": [170, 170, 185, 185, 221, 241, 271, 271, 293, 293, 304, 310]}}, "density_of_states": {"bin_width_cm-1": 20, "percent_of_modes": [0, 0, 0, 0, 1, 1, 2, 4, 8, 9, 9, 16, 7, 11, 10, 13, 3, 3, 2]}, "mean_frequency_cm-1": 241, "mean_frequency_by_element_cm-1": {"Ti": 270, "Mn": 263, "Co": 228, "Ge": 204}, "debye_temperature_of_the_mean_frequency_K": 463, "widest_gap_cm-1": 0, "zero_point_energy_meV_per_atom": 44.9, "vibrational_free_energy_meV_per_atom": {"50 K": 45, "100 K": 44, "200 K": 33, "298 K": 13, "600 K": -89, "1000 K": -283}, "vibrational_entropy_J_per_K_mol_atoms": {"50 K": 0.6, "100 K": 4.7, "200 K": 15.2, "298 K": 23.6, "600 K": 40.0, "1000 K": 52.5}, "isochoric_heat_capacity_J_per_K_mol_atoms": {"50 K": 2.2, "100 K": 10.4, "200 K": 19.4, "298 K": 22.2, "600 K": 24.2, "1000 K": 24.7}, "isochoric_specific_heat_at_298_K_J_per_g_K": 0.379, "mean_on_site_force_constant_N_per_m": {"Ti": 217, "Mn": 234, "Co": 189, "Ge": 191}, "rms_displacement_along_one_axis_at_298_K_Å": {"Ti": 0.056, "Mn": 0.054, "Co": 0.058, "Ge": 0.058}, "rms_displacement_along_one_axis_at_0_K_Å": {"Ti": 0.038, "Mn": 0.036, "Co": 0.037, "Ge": 0.035}}, "structure": {"cell": {"a": 5.768}, "sites": [["Ti", "4a", 0, 0, 0], ["Mn", "4c", 0.25, 0.25, 0.25], ["Co", "4d", 0.75, 0.75, 0.75], ["Ge", "4b", 0.5, 0.5, 0.5]], "relaxed_in": "r²SCAN", "starting_structure": "a calculated one from the Open Quantum Materials Database"}, "ground_state": {"method": "r²SCAN", "program": "dft", "energy_above_hull_meV_per_atom": 172, "magnetic_order": "none"}, "notes_on_the_results": {"notes": ["The zone's boundary is listed only where a wave doubles the cell. The softest mode there has 72% of its kinetic energy on Ge and 19% on Co, and moves the atoms mostly across the wavevector. Ge moves furthest.", "The spectrum has no gap wider than 6 cm⁻¹."]}, "run_times": {"this_property": ["r²SCAN single point, 5 runs (4 atoms, 12×12×12 k-mesh): 11 to 48 s each on 4 vCPUs (AMD EPYC), summing to 3.3 min.", "r²SCAN single point, 14 runs: from 22 s (8 atoms, 864 k-points) to 81 s (16 atoms, 432 k-points) on 16 vCPUs, summing to 9.0 min.", "r²SCAN DFPT permittivity and Born charges with their ground state (4 atoms, 9×9×9 k-mesh, further k-points of its own for the field's response): 28 s on 4 vCPUs (AMD EPYC).", "phonopy, phonon spectrum and thermal properties from given force constants (4 atoms): 2 s on 4 vCPUs (AMD EPYC).", "phonopy, phonon density of states from given force constants (4 atoms): 2 s on 4 vCPUs (AMD EPYC).", "phonopy, phonon dispersion from given force constants (4 atoms): 3 s on 4 vCPUs (AMD EPYC).", "Together these used 2.7 vCPU-hours."]}}